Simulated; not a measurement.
{"what": "Modifying a surface, as before an etch: added HBr, on bare β-Si₃N₄(10-10)", "coverage": "3 HBr molecules in the cell, which is 2.3 per nm², or 1/2 for each (1×1) cell of the unreconstructed face", "series": "The coverage changes, through 1, 2, 3, 4, 6 and 9 in the cell.", "method": "Plane-wave PAW DFT in our DFT code, with a smooth cutoff centred on 570 eV, a Γ-centred 2×2 mesh, a dipole correction, and Gaussian smearing of 0.02 eV, extrapolated to zero. Slabs and gases were relaxed in r²SCAN+rVV10. RPBE, rev-vdW-DF2 and HSE06 are single points on the r²SCAN+rVV10 structures and lattice, and of those only rev-vdW-DF2 has dispersion. The cell keeps the untreated lattice, so a modified layer can be strained. Energies have no zero-point, thermal or spin–orbit terms, and none is a barrier. Each slab's energy had a search for lower electronic states, spin-polarised ones included (a lighter one in HSE06). Each gas is the lowest of a few shapes, in each functional's own lowest spin, which needn't be the measured ground state.", "starting_surface": "H₁₂N₄₈Si₃₆, over 132.4 Å². The slab was cut from the bulk crystal, with six planes of Si. Its lowest layers are held at the bulk's places, and their cut bonds are capped with H. Its top was annealed with the learned potential PET-MAD-S 1.6, and r²SCAN+rVV10 then chose among several forms. This is the cleaved face, on which half of the threefold Si atoms have sunk towards a fourth N. It has states in the gap.", "search": "Basin hopping with short anneals, on the learned potentials PET-MAD-XS and PET-MAD-S (1.6), which have no spin, tried 7,469 structures, with the added atoms on the surface, in its bonds and beneath it. From the lowest, 200 more were tried on another learned potential. The lowest structures with other added elements were also tried here, first on a learned potential. The surface's own atoms could move, but none was added or lost. A structure didn't count if a molecule had come off (but for a hydride that hydrogen bonds hold), if two like added atoms had bonded, if one lay among the held atoms, or if it stood over 6 Å above the starting top. DFT calculated 20 of them and relaxed 13, with PET-MAD-S choosing the optimiser's steps. The lowest in this cell needn't be the real surface's form, nor one that it can reach.", "known_errors": "This surface's values haven't been checked against measurements. On elemental metals, r²SCAN+rVV10 overbound 14 measured adatoms by a mean 12% of their bonds (0.41 eV), and RPBE erred by 5%. Against nine measured enthalpies of reactions among main-group gases, the bare electronic energies were off by a mean 2% (0.16 eV) in r²SCAN+rVV10, 8% in RPBE, 5% in rev-vdW-DF2 and 2% in HSE06. Against four of tungsten's fluorides, which also lack spin–orbit coupling, r²SCAN+rVV10 overbound by a mean 7% (0.9 eV). Removal energies haven't been checked against measurements, and aren't etch rates. They can jump by several eV between coverages, with how well the hole heals. Of about 1,600 whose remaining atoms another calculation also reached, a fifth were over 10% lower with the rest in its lowest known form. RPBE's removal energies can be far below the others'. In one test each on Si, TiN and HfO₂, relaxing the slabs in RPBE at its own volume raised them by 1, 5 and 19% (up to 0.65 eV), which closed under a fifth of that difference. A second search, twice as hard and from another seed, ended over 0.05 eV a cell above or below the first in 3 of 78 plain overlayers, and in 33 of 76 rebuilt layers. Those 33 differed by a median 3% of the mean reaction energy (0.04 eV), and four by over 10%. On the same structures and one k-point, VASP differed from our DFT code by a mean 0.7% in both 173 reaction energies (0.01 eV) and 100 removal energies (0.03 eV). Lower structures can still have been missed. A rebuilt layer's shift of levels depends on the structure that its search ended in, which all the methods share. In 76 such layers a second search moved it by a mean 22% (0.24 eV) in r²SCAN+rVV10, and by up to 2 eV, with a change of sign. It moved 78 plain overlayers' shifts by a mean 4%, and seven of those by 0.05 to 0.5 eV.", "lowest_structure_in_r²SCAN+rVV10": "Back bonds broken in the cell: 3. Added atoms that lie beneath a neighbour, other than H on N, O or a halogen: 0. Still whole: 0 of the 3 HBr.", "reaction_energies_eV (negative is downhill)": [{"reaction": "HBr(g) → HBr(surface, split or whole)", "mean_from_the_starting_surface": {"r²SCAN+rVV10": -4.36, "RPBE": -3.72, "rev-vdW-DF2": -4.08, "HSE06": -4.2}, "methods_on_its_sign": "they agree", "mean_from_2_to_3_in_the_cell": {"r²SCAN+rVV10": -4.44, "RPBE": -3.82, "rev-vdW-DF2": -4.17, "HSE06": -4.29}}], "the_modified_layer": {"about": "All in r²SCAN+rVV10, as means over each group. For the surface's own atoms, two numbers are the values before and after the modification. Bonds are judged by distance. A back bond joins two of the starting surface's atoms, other than H and terminal groups, and counts as broken once it's 25% longer or another atom has gone into it. ICOHP (more negative for a stronger covalent bond, and not a bond energy) and the bond order ICOBI come from our DFT code's own, still provisional projection, and compare only between bonds of the same elements. Bader's charges are left out where their basins are in doubt. Löwdin's depend on the projection, and show only trends.", "added_atoms": [{"atoms": "3 Br, bonded to 1 Si", "height_over_those_Å": 2.21, "Bader_charge_e": -0.73, "Löwdin_charge_e": -0.19, "Br–Si": {"length_Å": 2.21, "ICOHP_eV": -6.97, "ICOBI": 0.9}}, {"atoms": "3 H, bonded to 1 N", "height_over_those_Å": 0.78, "Bader_charge_e": 0.44, "Löwdin_charge_e": 0.35, "H–N": {"length_Å": 1.016, "ICOHP_eV": -8.6, "ICOBI": 0.82}}], "lowest_and_highest_added_atom_over_the_starting_top_Å": [0.74, 2.63], "mean_distance_to_the_nearest_like_added_atom_Å": {"Br": 5.81, "H": 5.81}, "the_surface's_atoms": [{"atoms": "3 N, bonded to 1 H of the added atoms", "rise_Å": -0.04, "Bader_charge_e": [-2.28, -2.03], "change_of_Löwdin_charge_e": 0.05, "back_bonds_an_atom": {"before": 2.0, "kept": 2.0}, "kept_back_bonds": {"to": "Si", "length_Å": [1.614, 1.692], "ICOHP_eV": [-10.63, -8.63], "ICOBI": [1.145, 0.839]}}, {"atoms": "3 Si, bonded to 1 Br of the added atoms", "rise_Å": 0.49, "Bader_charge_e": [3.12, 3.13], "change_of_Löwdin_charge_e": -0.16, "back_bonds_an_atom": {"before": 3.0, "kept": 3.0}, "kept_back_bonds": {"to": "N", "length_Å": [1.644, 1.72], "ICOHP_eV": [-9.75, -8.06], "ICOBI": [1.032, 0.797]}}], "broken_back_bonds_in_the_cell": 3}, "levels_eV": {"about": "The edges are the highest filled and lowest empty levels on the mesh, from the vacuum over the top face. The whole slab's are often states of its untreated back, so the upper half's take only levels with a third or more of their weight above about the starting slab's middle, and can jump by 1 eV or more as a level crosses that share. They are a thin slab's, which may be surface states, and aren't the bulk's ionisation energy or electron affinity.", "edges": {"r²SCAN+rVV10": {"before": {"whole_slab": [-5.14, -3.24], "upper_half": [-5.14, -3.24]}, "after": {"whole_slab": [-5.6, -2.64], "upper_half": [-5.6, -2.64]}}, "HSE06": {"before": {"whole_slab": [-5.7, -2.94], "upper_half": [-5.7, -2.94]}, "after": {"whole_slab": [-6.2, -2.36], "upper_half": [-6.2, -2.36]}}}, "rise_of_the_vacuum_level_over_the_held_atoms'_potential": {"r²SCAN+rVV10": -0.46, "RPBE": -0.41, "rev-vdW-DF2": -0.48, "HSE06": -0.47}}, "other_structures": {"others_that_r²SCAN+rVV10_relaxed_to_within_0.01_to_0.2_eV_a_cell": 1}, "structure": {"about": "Relaxed in r²SCAN+rVV10, in Cartesian Å, and without its 36 deepest atoms.", "cell": [[11.558, 0.0, 0.0], [-1.572, 11.451, 0.0], [0.0, 0.0, 26.0]], "added": ["Br 10.00 1.48 11.01", "Br 5.62 5.29 11.01", "Br 1.24 9.11 11.01", "H 9.57 6.64 9.12", "H 2.39 2.83 9.12", "H 5.20 10.46 9.11"], "others": ["Si 5.67 5.37 8.80", "Si 1.29 9.19 8.80", "Si 10.05 1.56 8.80", "N 6.93 9.07 8.38", "N 4.13 1.43 8.38", "N -0.25 5.25 8.38", "N 4.79 10.96 8.33", "N 9.16 7.14 8.33", "N 1.98 3.32 8.33", "N 2.93 8.88 8.30", "N 7.31 5.06 8.30", "N 0.12 1.25 8.30", "N 5.14 6.93 8.28", "N 9.52 3.11 8.28", "N 0.76 10.74 8.28", "Si 3.54 7.34 8.17", "Si -0.84 11.16 8.17", "Si 7.92 3.52 8.17", "N 9.01 0.38 8.14", "N 4.64 4.20 8.14", "N 0.26 8.02 8.14", "N 6.82 2.30 8.09", "N 9.62 9.93 8.09", "N 2.44 6.11 8.09", "Si 7.90 10.19 7.71", "Si 5.09 2.56 7.71", "Si 0.72 6.38 7.71", "Si 7.38 0.69 7.67", "Si 10.18 8.32 7.67", "Si 3.00 4.50 7.67", "Si 6.15 8.09 7.35", "Si 3.34 0.45 7.35", "Si 10.52 4.27 7.35", "Si 3.88 9.97 7.29", "Si 8.26 6.16 7.29", "Si 1.08 2.34 7.29", "N 4.87 8.85 6.38", "N 2.06 1.22 6.38", "N 9.24 5.04 6.38", "N 2.76 10.86 6.35", "N 7.14 7.05 6.35", "N -0.04 3.23 6.35", "N 7.25 0.59 5.95", "N 10.05 8.23 5.95", "N 2.87 4.41 5.95", "N 7.88 10.16 5.94", "N 0.70 6.34 5.94", "N 5.08 2.52 5.94", "Si 6.14 1.52 5.00", "Si 6.75 11.06 5.00", "Si 3.95 3.42 5.00", "Si 8.94 9.15 5.00", "Si -0.43 7.24 5.00", "Si 1.76 5.33 5.00", "Si 2.61 10.73 4.63", "Si 4.80 8.82 4.63", "Si 2.00 1.19 4.63", "Si 6.99 6.91 4.63", "Si 9.18 5.00 4.63", "Si -0.19 3.10 4.63"]}, "run_times": ["r²SCAN+rVV10 relaxation of the starting surface in our DFT code, with other functionals' single points (96 atoms): 328 s on 16 vCPUs (AMD EPYC).", "r²SCAN+rVV10 relaxations of a gas in our DFT code, with other functionals' single points (2 atoms): 320 s on 8 vCPUs (AMD EPYC).", "relaxations with the treatment undone, on the learned potential PET-MAD-S (1.6): 33 s on 16 vCPUs (AMD EPYC 9755).", "HSE06 single points in our DFT code, from r²SCAN+rVV10's states (96 atoms): 635 s on 32 vCPUs (Intel Xeon).", "basin hopping on the learned potentials PET-MAD-XS and PET-MAD-S (1.6), 2 runs (102 atoms): 1,389 to 1,579 s each on 16 vCPUs (AMD EPYC, Intel Xeon).", "random changes to structures, with no calculation: 7 s on 4 vCPUs (Intel Xeon).", "relaxations with a learned potential, and not DFT, 2 runs (102 atoms): 1 to 9 s each on one shared H100.", "r²SCAN+rVV10 relaxations of a coverage's candidates in our DFT code, with other functionals' single points (102 atoms): 1,457 s on 16 vCPUs (AMD EPYC).", "a look for atoms to remove, on the learned potential PET-MAD-S (1.6): 2 s on 16 vCPUs (Intel Xeon).", "HSE06 single points in our DFT code, from r²SCAN+rVV10's states (102 atoms): 36 s on one H100."]}